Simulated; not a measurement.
{"formula": "Y5Sc3", "space_group": "P4mm", "property": "relaxed structure and formation energy", "method": {"name": "r²SCAN", "program": "dft", "known_error": "On alloys and other crystals with few anions or none in our tests, it missed measured formation enthalpies by 0.05 eV per atom and volumes by 1.5% on average. Its competing phases and elements may have used any of our builds. Put on one zero, their energies agreed within 0.13 meV per atom in nine of ten, but about one magnetic run in fifty ended in another state."}, "notes": ["A learned potential took the relaxation's first steps, and DFT finished it. No distortion of lower symmetry was looked for, except any that an order of spins or orbitals brings, so the crystal may be unstable against one.", "The hull is built from a list of measured and predicted phases of these elements, in the same method. Most of those were relaxed by a learned potential and then loosely by DFT, which in a few left the potential's cell as it was.", "In our tests the cohesive energies of 22 transition metals missed by 0.4 eV per atom on average, and a compound carries its elements' errors in proportion.", "The states at the Fermi level are averaged over about 0.1 eV.", "A label such as Y1 counts that element's sites, in the structure's order.", "The formation energy is relative to hcp Y (ferromagnetic in r²SCAN, unlike the real metal; the moments lower that metal by about 40 meV per Y atom) and hcp Sc (ferromagnetic in r²SCAN, unlike the real metal; the moments lower that metal by about 40 meV per Sc atom).", "Our list of phases has no other structure of this formula, so none was compared.", "r²SCAN can give a metal moments that are too large, or that the real one lacks, and can choose the wrong order."], "caution": "Some of these results are doubtful; see the notes after them.", "values": {"formation_energy_eV_per_atom": 0.081, "energy_above_hull_meV_per_atom": 81, "cohesive_energy_eV_per_atom": 4.0, "band_gap_eV": 0.0, "states_at_fermi_level_per_eV_per_atom": 0.94, "unenhanced_sommerfeld_coefficient_mJ_per_K2_per_mol_of_atoms": 2.21, "density_g_per_cm3": 3.98, "volume_Å3_per_atom": 30.19, "magnetic_order": "antiferromagnetic", "kind_of_order_is_decided_in_this_method": true, "net_moment_μB_per_formula_unit": 0.0, "dimensions_of_bonding": 3, "is_polar": true, "nearest_neighbours_Å": {"Y–Sc": 3.33, "Sc–Sc": 3.36}, "neighbours": {"Y1": "4 Sc at 3.42 Å and 8 Y (4 at 3.55 and 4 at 3.63 Å) [cuboctahedron]", "Y2": "8 Sc (4 at 3.33 and 4 at 3.63 Å) and 4 Y at 3.47 Å [cuboctahedron]", "Y3": "4 Sc at 3.44 Å and 8 Y (4 at 3.53 and 4 at 3.63 Å) [cuboctahedron]", "Y4": "2 Sc at 3.44 Å and 10 Y at 3.47 to 3.63 Å [cuboctahedron]", "Sc1": "4 Sc at 3.36 Å and 8 Y (4 at 3.44 and 4 at 3.63 Å) [cuboctahedron]", "Sc2": "6 Y (2 at 3.33, 2 at 3.42 and 2 at 3.44 Å) and 6 Sc (2 at 3.36 and 4 at 3.63 Å) [cuboctahedron]"}, "lowest_mixture_of_other_formulas": [{"formula": "Y", "share_of_atoms": 0.625}, {"formula": "Sc", "share_of_atoms": 0.375}], "energy_above_that_mixture_meV_per_atom": 81}, "structure": {"cell": {"a": 5.133, "c": 9.168}, "sites": [["Y", "1a", 0, 0, 0.0001], ["Y", "1a", 0, 0, 0.4779], ["Y", "1b", 0.5, 0.5, -0.0026], ["Y", "2c", 0.5, 0, 0.7332], ["Sc", "1b", 0.5, 0.5, 0.483], ["Sc", "2c", 0.5, 0, 0.247]], "relaxed_in": "r²SCAN", "before_relaxation": {"source": "a calculated one from the Alexandria database", "space_group": "P4mm", "cell": {"a": 4.915, "c": 9.697}, "sites": [["Y", "1a", 0, 0, 0.0001], ["Y", "1a", 0, 0, 0.4751], ["Y", "1b", 0.5, 0.5, 0], ["Y", "2c", 0.5, 0, 0.7323], ["Sc", "1b", 0.5, 0.5, 0.4745], ["Sc", "2c", 0.5, 0, 0.2435]]}}, "notes_on_the_results": {"notes": ["Against the structure on which the magnetic orders were first compared, the lowest one's relaxation strains the crystal by up to 1.8% and shifts atoms by up to 0.07 Å."]}, "run_times": {"relaxation_and_ground_state": ["The learned potential PET-MAD, first guess at the structure, which DFT may not use (8 atoms): 16 s on 4 vCPUs (AMD EPYC).", "r²SCAN single point (8 atoms, 75 k-points, spin-polarised): 2.7 min on 4 vCPUs (AMD EPYC).", "r²SCAN relaxation, 5 runs (spin-polarised): from 44 s (16 atoms, 100 k-points, 7 steps) to 2.8 min (16 atoms, 75 k-points, 11 steps) on 16 vCPUs (AMD EPYC), summing to 8.8 min.", "r²SCAN single point, 10 runs (8 atoms): from 13 s (192 k-points, light settings) to 2.1 min (192 k-points, spin-polarised, light settings) on 4 vCPUs (AMD EPYC), summing to 11 min.", "r²SCAN single point, 9 runs (16 atoms, spin-polarised): from 27 s to 1.7 min (both of those: 128 k-points, light settings) on 16 vCPUs (AMD EPYC), summing to 10 min.", "r²SCAN single point with band energies (16 atoms, 200 k-points, bands at 78 k-points, spin-polarised): 43 s on 16 vCPUs (AMD EPYC).", "Together these used 6.2 vCPU-hours."]}}